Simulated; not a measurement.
{"formula": "RbCr5S8", "space_group": "C2/m", "property": "infrared spectrum", "method": {"name": "r²SCAN, from the harmonic vibrations at Γ and the Born charges, with those charges from Berry phases, and with the electronic permittivity in HSE06", "program": "dft", "known_error": "In our tests of r²SCAN on 200 measured infrared and Raman lines of 41 crystals, half of the frequencies were within 1.6% and nine in ten within 7%, soft ones worst, but no intensity was compared with a measurement; none of those tests was on a magnet."}, "notes": ["In our tests HSE06's electronic permittivity was 5% below the measured one in MnO, and 7 to 25% below PBEsol+U's in four oxides.", "By symmetry, the optical modes are 12Ag + 6Bg, seen in Raman spectra alone; and 7Au + 14Bu, seen in infrared spectra alone.", "Only a few kinds of bond are examined in naming a mode's motion, so it may also stretch others.", "The lines are at their harmonic, transverse frequencies. Stability away from Γ wasn't calculated. Intensities are areas, averaged over directions and for a mole of the formula as it's written. A relative one has the largest as 100, and is null where symmetry forbids the line. Brackets give the direction of the field that is absorbed. Only the main shares of the kinetic energy are given.", "The remaining notes are on the crystal's structure and ground state.", "r²SCAN can choose the wrong magnetic order, or give one to a crystal that really has none."], "caution": "Some of these results are doubtful; see the notes after them.", "values": {"infrared_active_lines": 21, "strongest_line_cm-1": 307, "its_intensity_km_per_mol": 903, "total_intensity_km_per_mol": 4549, "highest_polar_longitudinal_frequency_cm-1": 396, "lines": [{"frequency_cm-1": 55, "symmetry": "Bu (⊥ b)", "relative_intensity": 4, "raman_active": false, "kinetic_energy": "Rb 83%"}, {"frequency_cm-1": 58, "symmetry": "Au (∥ b)", "relative_intensity": 1, "raman_active": false, "kinetic_energy": "Rb 86%"}, {"frequency_cm-1": 79, "symmetry": "Bu (⊥ b)", "relative_intensity": 4, "raman_active": false, "kinetic_energy": "Rb 83%"}, {"frequency_cm-1": 100, "symmetry": "Bu (⊥ b)", "relative_intensity": 1, "raman_active": false, "kinetic_energy": "S 49%, Cr 49%"}, {"frequency_cm-1": 106, "symmetry": "Au (∥ b)", "relative_intensity": 0, "raman_active": false, "kinetic_energy": "Cr 59%, S 41%"}, {"frequency_cm-1": 124, "symmetry": "Ag", "relative_intensity": null, "raman_active": true, "kinetic_energy": "Cr 52%, S 48%"}, {"frequency_cm-1": 127, "symmetry": "Bg", "relative_intensity": null, "raman_active": true, "kinetic_energy": "Cr 63%, S 37%"}, {"frequency_cm-1": 148, "symmetry": "Ag", "relative_intensity": null, "raman_active": true, "kinetic_energy": "Cr 61%, S 39%"}, {"frequency_cm-1": 157, "symmetry": "Bg", "relative_intensity": null, "raman_active": true, "kinetic_energy": "Cr 65%, S 35%"}, {"frequency_cm-1": 158, "symmetry": "Au (∥ b)", "relative_intensity": 0, "raman_active": false, "kinetic_energy": "Cr 57%, S 43%"}, {"frequency_cm-1": 158, "symmetry": "Bu (⊥ b)", "relative_intensity": 8, "raman_active": false, "kinetic_energy": "Cr 54%, S 44%"}, {"frequency_cm-1": 180, "symmetry": "Ag", "relative_intensity": null, "raman_active": true, "kinetic_energy": "S 52%, Cr 48%"}, {"frequency_cm-1": 181, "symmetry": "Bu (⊥ b)", "relative_intensity": 0, "raman_active": false, "kinetic_energy": "Cr 62%, S 38%"}, {"frequency_cm-1": 219, "symmetry": "Bu (⊥ b)", "relative_intensity": 3, "raman_active": false, "kinetic_energy": "S 57%, Cr 43%"}, {"frequency_cm-1": 227, "symmetry": "Ag", "relative_intensity": null, "raman_active": true, "kinetic_energy": "S 59%, Cr 41%"}, {"frequency_cm-1": 253, "symmetry": "Au (∥ b)", "relative_intensity": 45, "raman_active": false, "kinetic_energy": "S 92%", "motion": "stretches Cr–S"}, {"frequency_cm-1": 256, "symmetry": "Bg", "relative_intensity": null, "raman_active": true, "kinetic_energy": "S 98%", "motion": "stretches Cr–S"}, {"frequency_cm-1": 257, "symmetry": "Bu (⊥ b)", "relative_intensity": 25, "raman_active": false, "kinetic_energy": "S 72%, Cr 28%", "motion": "stretches Cr–S"}, {"frequency_cm-1": 261, "symmetry": "Ag", "relative_intensity": null, "raman_active": true, "kinetic_energy": "S 71%, Cr 29%"}, {"frequency_cm-1": 276, "symmetry": "Bg", "relative_intensity": null, "raman_active": true, "kinetic_energy": "S 99%"}, {"frequency_cm-1": 279, "symmetry": "Ag", "relative_intensity": null, "raman_active": true, "kinetic_energy": "S 87%"}, {"frequency_cm-1": 293, "symmetry": "Ag", "relative_intensity": null, "raman_active": true, "kinetic_energy": "S 59%, Cr 41%", "motion": "stretches Cr–S"}, {"frequency_cm-1": 295, "symmetry": "Bu (⊥ b)", "relative_intensity": 3, "raman_active": false, "kinetic_energy": "S 81%, Cr 19%"}, {"frequency_cm-1": 301, "symmetry": "Ag", "relative_intensity": null, "raman_active": true, "kinetic_energy": "S 86%"}, {"frequency_cm-1": 302, "symmetry": "Bg", "relative_intensity": null, "raman_active": true, "kinetic_energy": "S 64%, Cr 36%", "motion": "stretches Cr–S"}, {"frequency_cm-1": 303, "symmetry": "Bg", "relative_intensity": null, "raman_active": true, "kinetic_energy": "S 66%, Cr 34%", "motion": "stretches Cr–S"}, {"frequency_cm-1": 304, "symmetry": "Bu (⊥ b)", "relative_intensity": 25, "raman_active": false, "kinetic_energy": "S 62%, Cr 38%", "motion": "stretches Cr–S"}, {"frequency_cm-1": 305, "symmetry": "Au (∥ b)", "relative_intensity": 6, "raman_active": false, "kinetic_energy": "S 62%, Cr 38%", "motion": "stretches Cr–S"}, {"frequency_cm-1": 307, "symmetry": "Au (∥ b)", "relative_intensity": 100, "raman_active": false, "kinetic_energy": "S 62%, Cr 38%", "motion": "stretches Cr–S"}, {"frequency_cm-1": 321, "symmetry": "Bu (⊥ b)", "relative_intensity": 55, "raman_active": false, "kinetic_energy": "S 65%, Cr 35%", "motion": "stretches Cr–S"}, {"frequency_cm-1": 328, "symmetry": "Ag", "relative_intensity": null, "raman_active": true, "kinetic_energy": "S 72%, Cr 28%", "motion": "stretches Cr–S"}, {"frequency_cm-1": 330, "symmetry": "Ag", "relative_intensity": null, "raman_active": true, "kinetic_energy": "S 86%"}, {"frequency_cm-1": 333, "symmetry": "Bu (⊥ b)", "relative_intensity": 39, "raman_active": false, "kinetic_energy": "S 66%, Cr 34%", "motion": "stretches Cr–S"}, {"frequency_cm-1": 337, "symmetry": "Au (∥ b)", "relative_intensity": 57, "raman_active": false, "kinetic_energy": "Cr 50%, S 50%", "motion": "stretches Cr–S"}, {"frequency_cm-1": 343, "symmetry": "Bu (⊥ b)", "relative_intensity": 94, "raman_active": false, "kinetic_energy": "S 56%, Cr 44%", "motion": "stretches Cr–S"}, {"frequency_cm-1": 354, "symmetry": "Ag", "relative_intensity": null, "raman_active": true, "kinetic_energy": "S 61%, Cr 39%", "motion": "stretches Cr–S"}, {"frequency_cm-1": 358, "symmetry": "Bu (⊥ b)", "relative_intensity": 18, "raman_active": false, "kinetic_energy": "S 51%, Cr 49%", "motion": "stretches Cr–S"}, {"frequency_cm-1": 375, "symmetry": "Bu (⊥ b)", "relative_intensity": 16, "raman_active": false, "kinetic_energy": "S 57%, Cr 43%", "motion": "stretches Cr–S"}, {"frequency_cm-1": 376, "symmetry": "Ag", "relative_intensity": null, "raman_active": true, "kinetic_energy": "S 80%, Cr 20%", "motion": "stretches Cr–S"}]}, "structure": {"cell": {"a": 18.008, "b": 3.501, "c": 8.736, "beta": 105.38}, "sites": [["Rb", "2a", 0, 0, 0], ["Cr", "2d", 0, 0.5, 0.5], ["Cr", "4i", 0.1607, 0, 0.481], ["Cr", "4i", 0.2051, 0, 0.8331], ["S", "4i", 0.0761, 0, 0.6496], ["S", "4i", 0.2605, 0, 0.3414], ["S", "4i", 0.3281, 0, 0.015], ["S", "4i", 0.4126, 0, 0.6665]], "relaxed_in": "r²SCAN", "starting_structure": "a measured one from the Crystallography Open Database"}, "ground_state": {"method": "r²SCAN", "program": "dft", "energy_above_hull_meV_per_atom": 0, "magnetic_order": "antiferromagnetic"}, "notes_on_the_results": {"notes": ["The second strongest line, at 343 cm⁻¹, is 94% as strong as the strongest, so a small error could make them change places.", "The Born charges, as means over directions and each element's atoms, are 1.53 for Rb, 2.47 for Cr and −1.73 for S. A line's dipole needn't follow from the mean Born charges, since their principal values run from 1.06 to 1.85 for Rb, from 1.13 to 3.65 for Cr and from −3.05 to −0.91 for S.", "The remaining notes are on the crystal's structure and ground state.", "Without a U, the gap in r²SCAN of a compound with moments on an open d shell can be several times too narrow."]}, "run_times": {"this_property": ["r²SCAN finite-difference Γ-point phonons with their ground state (28 atoms, 54 k-points, spin-polarised): 12 min on 16 vCPUs (AMD EPYC).", "r²SCAN single point with Berry-phase polarisation, 29 runs (28 atoms, 11×11×11 k-mesh, spin-polarised): 2.3 to 18 min each on 32 vCPUs, summing to 4.1 h.", "HSE06 single point (28 atoms, 24 k-points, spin-polarised): 74 s on 16 vCPUs (AMD EPYC).", "HSE06 DFPT permittivity and Born charges with their ground state (28 atoms, 24 k-points, further k-points of its own for the field's response, spin-polarised): 33 min on 32 vCPUs (AMD EPYC).", "Together these used 152 vCPU-hours."]}}